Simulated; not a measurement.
{"formula": "Rb2ZnGeSe4", "space_group": "I-42m", "property": "phonon spectrum", "method": {"name": "harmonic phonons by finite displacements in r²SCAN+rVV10", "program": "The DFT code for the forces and phonopy 4.13 for the interpolation, with our own scripts for the force constants and sums", "known_error": "In our tests of r²SCAN on insulators without moments, the highest optical frequency at Γ, without any longitudinal shift, was typically 1.3% from the measured one (91 crystals) and the entropy at 298 K 1.2% (62), with nine in ten within about 6 and 4%, but one soft polar mode was 30% too low."}, "notes": ["The force constants are from frozen waves at 4 distinct wavevectors, on a superlattice that is at least 13 Å across.", "The LO–TO splitting is from Born charges and ε∞ found by perturbation theory with r²SCAN.", "The optical frequencies at Γ are without the shift of the longitudinal modes.", "The sums over the modes are given whether or not the crystal survives to each temperature, and leave out anharmonicity and thermal expansion.", "An instability between the calculated wavevectors could be missed, as could a weak one to a uniform strain.", "The Debye temperature is that of a Debye spectrum with the same mean frequency, and can lie far from the usual one, which rests on the sound waves.", "The dispersion's lines are in the reciprocal axes of the conventional cell, and run from Γ up to the wave that doubles the primitive cell. A point with * is interpolated, which is least sure for the lowest branches, and can make a real mode imaginary. At ζ = 0 the longitudinal modes have their shift for that direction.", "Wavevectors q are in the reciprocal axes of the conventional cell. After ≡ comes the shortest equivalent one.", "The remaining notes are on the crystal's structure and ground state.", "The gap in r²SCAN+rVV10 is typically 20 to 30% too narrow, by our tests."], "structure": {"cell": {"a": 8.183, "c": 6.58}, "sites": [["Rb", "4c", 0, 0.5, 0], ["Zn", "2a", 0, 0, 0], ["Ge", "2b", 0, 0, 0.5], ["Se", "8i", 0.156, 0.156, 0.2638]], "relaxed_in": "r²SCAN+rVV10", "starting_structure": "a calculated one, made by putting other elements into a structure from the Materials Project or the Crystallography Open Database and relaxing it with the learned potential PET-OMat"}, "values": {"has_imaginary_modes": false, "highest_frequency_cm-1": 297, "optical_frequencies_at_gamma_cm-1": [59, 59, 71, 81, 84, 84, 92, 92, 110, 131, 131, 145, 149, 159, 159, 160, 193, 204, 264, 264, 284], "highest_longitudinal_frequency_at_gamma_cm-1": 297, "frequencies_at_zone_boundary_cm-1": {"q = (1/2, 1/2, 0)": [36, 50, 50, 55, 57, 68, 68, 87, 89, 94, 95, 116, 118, 126, 146, 151, 159, 162, 164, 193, 204, 265, 276, 287], "q = (0, 0, 1) ≡ (1, 0, 0)": [41, 41, 47, 59, 66, 66, 87, 87, 87, 97, 97, 114, 119, 119, 134, 158, 160, 163, 163, 193, 204, 274, 274, 289], "q = (1/2, 0, 1/2)": [50, 52, 57, 61, 69, 71, 77, 90, 96, 98, 104, 110, 114, 118, 128, 130, 161, 162, 175, 197, 218, 268, 270, 290]}, "dispersion_cm-1": {"(ζ, 0, 0)": {"ζ = 0": [0, 0, 0, 59, 60, 71, 81, 84, 85, 92, 96, 110, 131, 135, 145, 149, 159, 160, 167, 193, 204, 264, 276, 284], "ζ = 1/4*": [16, 17, 31, 60, 61, 70, 80, 81, 85, 92, 93, 114, 127, 134, 144, 150, 160, 160, 166, 193, 204, 265, 276, 285], "ζ = 1/2*": [29, 32, 54, 60, 62, 69, 73, 83, 87, 89, 97, 117, 120, 128, 141, 153, 161, 161, 164, 193, 204, 269, 274, 287], "ζ = 3/4*": [37, 43, 47, 59, 65, 67, 85, 86, 87, 88, 99, 117, 118, 121, 136, 157, 161, 163, 163, 193, 204, 273, 274, 289], "ζ = 1": [41, 41, 47, 59, 66, 66, 87, 87, 87, 97, 97, 114, 119, 119, 134, 158, 160, 163, 163, 193, 204, 274, 274, 289]}, "(ζ, ζ, 0)": {"ζ = 0": [0, 0, 0, 59, 60, 71, 81, 84, 85, 92, 96, 110, 131, 135, 145, 149, 159, 160, 167, 193, 204, 264, 276, 284], "ζ = 1/8*": [12, 14, 21, 60, 60, 71, 80, 83, 85, 91, 96, 112, 130, 134, 145, 149, 159, 160, 167, 193, 204, 264, 276, 284], "ζ = 1/4*": [23, 27, 39, 59, 61, 70, 74, 85, 85, 91, 95, 115, 127, 129, 145, 150, 159, 161, 166, 193, 204, 264, 276, 286], "ζ = 3/8*": [32, 39, 52, 58, 58, 69, 69, 87, 87, 93, 95, 116, 122, 126, 146, 151, 159, 161, 165, 193, 204, 265, 276, 287], "ζ = 1/2": [36, 50, 50, 55, 57, 68, 68, 87, 89, 94, 95, 116, 118, 126, 146, 151, 159, 162, 164, 193, 204, 265, 276, 287]}, "(0, 0, ζ)": {"ζ = 0": [0, 0, 0, 59, 59, 74, 81, 84, 84, 92, 92, 110, 131, 131, 145, 149, 159, 159, 160, 204, 229, 264, 264, 297], "ζ = 1/4*": [22, 22, 54, 60, 60, 81, 81, 84, 87, 90, 90, 109, 129, 131, 131, 137, 160, 160, 170, 203, 226, 266, 266, 296], "ζ = 1/2*": [42, 42, 57, 57, 77, 77, 87, 91, 91, 94, 103, 106, 111, 118, 130, 130, 162, 162, 176, 200, 220, 269, 269, 293], "ζ = 3/4*": [45, 45, 61, 61, 64, 74, 80, 80, 93, 95, 95, 112, 125, 125, 128, 136, 163, 163, 173, 195, 209, 273, 273, 290], "ζ = 1": [41, 41, 47, 59, 66, 66, 87, 87, 87, 97, 97, 114, 119, 119, 134, 158, 160, 163, 163, 193, 204, 274, 274, 289]}}, "density_of_states": {"bin_width_cm-1": 20, "percent_of_modes": [0, 3, 11, 14, 15, 8, 12, 4, 11, 4, 4, 0, 0, 8, 4]}, "mean_frequency_cm-1": 131, "mean_frequency_by_element_cm-1": {"Rb": 85, "Zn": 135, "Ge": 201, "Se": 135}, "debye_temperature_of_the_mean_frequency_K": 251, "widest_gap_cm-1": 35, "branch_groups": [{"branches": 19, "range_cm-1": [0, 176], "kinetic_energy_percent": {"Se": 50, "Rb": 32, "Zn": 12}}, {"branches": 2, "range_cm-1": [193, 229], "kinetic_energy_percent": {"Se": 67, "Zn": 31}}, {"branches": 2, "range_cm-1": [264, 277], "kinetic_energy_percent": {"Ge": 58, "Se": 38}}, {"branches": 1, "range_cm-1": [284, 297], "kinetic_energy_percent": {"Ge": 63, "Se": 33}}], "zero_point_energy_meV_per_atom": 24.3, "vibrational_free_energy_meV_per_atom": {"50 K": 23, "100 K": 17, "200 K": -9, "298 K": -46, "600 K": -203, "1000 K": -471}, "vibrational_entropy_J_per_K_mol_atoms": {"50 K": 6.6, "100 K": 16.9, "200 K": 31.4, "298 K": 40.8, "600 K": 57.8, "1000 K": 70.5}, "isochoric_heat_capacity_J_per_K_mol_atoms": {"50 K": 11.0, "100 K": 18.4, "200 K": 22.8, "298 K": 23.9, "600 K": 24.7, "1000 K": 24.8}, "isochoric_specific_heat_at_298_K_J_per_g_K": 0.306, "mean_on_site_force_constant_N_per_m": {"Rb": 41, "Zn": 85, "Ge": 212, "Se": 105}, "rms_displacement_along_one_axis_at_298_K_Å": {"Rb": 0.136, "Zn": 0.128, "Ge": 0.107, "Se": 0.115}, "rms_displacement_along_one_axis_at_0_K_Å": {"Rb": 0.052, "Zn": 0.051, "Ge": 0.043, "Se": 0.046}, "rms_displacement_by_axis_at_298_K_Å": {"Rb": {"c": 0.111, "perpendicular to c": 0.147}, "Zn": {"c": 0.102, "perpendicular to c": 0.14}, "Ge": {"c": 0.095, "perpendicular to c": 0.113}, "Se": {"c": 0.11, "perpendicular to c": 0.118}}}, "ground_state": {"method": "r²SCAN+rVV10", "program": "dft", "energy_above_hull_meV_per_atom": 7, "magnetic_order": "none"}, "notes_on_the_results": {"notes": ["The zone's boundary is listed only where a wave doubles the cell. The softest mode there has 57% of its kinetic energy on Se, 15% on Rb, 14% on Ge and 14% on Zn, and moves the atoms mostly along c."]}, "run_times": {"this_property": ["r²SCAN+rVV10 single point, 36 runs: from 10 s (8 atoms, 128 k-points) to 1.7 min (16 atoms, 64 k-points) on 16 vCPUs (Intel Xeon), summing to 19 min.", "r²SCAN DFPT permittivity and Born charges with their ground state (8 atoms, 4×4×4 k-mesh, further k-points of its own for the field's response): 31 s on 4 vCPUs (Intel Xeon).", "phonopy, phonon spectrum and thermal properties from given force constants (8 atoms): 3 s on 4 vCPUs (Intel Xeon).", "phonopy, phonon density of states from given force constants (8 atoms): 2 s on 4 vCPUs (Intel Xeon).", "phonopy, phonon dispersion from given force constants (8 atoms): 2 s on 4 vCPUs (Intel Xeon).", "Together these used 5.1 vCPU-hours."]}}